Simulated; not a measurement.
{"property": "how strain changes a hop's barrier", "host": "zinc-blende ZnTe", "formula": "ZnTe", "defect": "an interstitial Li", "symbol": "Li_i", "method": "Plane-wave PAW DFT, in a supercell of 256 sites with one k-point away from Γ, Gaussian smearing of 0.01 eV and no symmetry, at 0 K and without vibrations, dispersion or spin–orbit coupling. The starts are the lowest form and the highest saddle of the lowest path for long-range travel that a search with elastic bands had found in r²SCAN, without strain and with an older build. r²SCAN relaxed the atoms to 0.005 eV/Å without strain, and to 0.01 at each strain of the series. The saddle, to twice those forces, came from a minimum-mode search that tested its curvature and order once but not its ends, and was mostly followed by relaxations across that mode and our own Newton steps along it. HSE06 and PBEsol each moved the atoms again, without strain. Each method has its own lattice and elastic constants, and its cutoff's middle is 450 eV in r²SCAN, 390 eV in HSE06 and 390 eV in PBEsol. Each relaxed cell was searched for lower electronic states. A strained one starts from the unstrained structure and magnetic order, so another form may come lower under strain. Dipoles come from the stress less the perfect supercell's, averaged over the defect's own symmetry. Charged formation energies have Kumagai and Oba's correction, with r²SCAN's static permittivity and its slope in the strain. Their dipoles take the band edge's own slope, in place of the program's estimated offset. A barrier is a plain difference of energies.", "known_error": "This kind missed its check against measurements. The main methods missed five measured migration volumes, all small, by 93% of their mean size on average. Only one was in a host with a gap, germanium, where r²SCAN has the right sign but over twice the size. No saddle's anisotropy was checked. A migration volume can depend on the supercell's size, mostly in oxides and Ge. In r²SCAN a larger supercell changed 13 of 77 migration volumes by over 10% and 0.5 Å³, with a median of 19% among those. Ten of them were among the 32 in oxides, and two among the five in Ge.", "definitions": "Strain and stress are positive in tension. The conventional cell's a lies along x and its b in the plane of x and y, and tensors are listed as xx, yy, zz, yz, xz and xy. The elastic dipole is minus the formation energy's slope in the strain, with the atoms' chemical potentials fixed. The relaxation volume is that energy's slope in the pressure, where 1 Å³ is 6.24 meV/GPa. It's the crystal's change of volume at a fixed number of sites. An atom's listed neighbours are only its nearest, and may leave out bonds that are over about a tenth longer. A charged defect's values depend on where its electrons go, and have the Fermi level tied to the valence band's top unless they name the conduction band. Where a strain splits either edge, dipoles and slopes take its mean. The barrier is the saddle's energy over the lowest form's, which needn't lie beside it, and leaves out the defect's formation. The migration dipole is the saddle's less the mean over the lowest form's orientations, and a positive migration volume means that pressure raises the barrier. Under biaxial strain the crystal is a film on the named plane with a free face, and under uniaxial stress a bar along the named direction with free sides, both by linear elasticity. Slopes are for the printed orientation under each equivalent plane or direction. The series takes at each sign the one that lowers the energy most, as if the defect could turn, and does so for the form and the saddle separately, so it gives the easiest copy of this hop, which needn't be enough for long-range travel. The barrier's slopes hold only while a strain splits the lowest form's orientations by less than kT.", "notes": ["Another form lay within 0.15 eV of the lowest, and could fall below it under strain.", "This charge needn't be the stable one at a given Fermi level."], "host_crystal": {"space_group": "F-43m", "a_b_c_Å": {"r²SCAN": [6.114, 6.114, 6.114], "HSE06": [6.146, 6.146, 6.146], "PBEsol": [6.066, 6.066, 6.066]}, "volume_per_atom_Å3": {"r²SCAN": 28.57, "HSE06": 29.02, "PBEsol": 27.9}, "bulk_modulus_GPa": {"r²SCAN": 50, "HSE06": 48, "PBEsol": 50}, "elastic_constants_in_r²SCAN_GPa": {"C11": 72, "C12": 39, "C44": 34}, "band_gap_eV": {"r²SCAN": 1.8, "HSE06": 2.16, "PBEsol": 1.24}, "gap_under_pressure_meV_per_GPa": {"r²SCAN": 101.0, "HSE06": 109.3, "PBEsol": 94.1}}, "lowest_form": {"charge": 1, "net_spin_μB": 0, "structure_in_r²SCAN": {"point_group_within_0.04_Å": "-43m", "in_words": "One Li lies between the sites, with 4 Zn at 2.78 Å and 6 Te at 3.05 Å.", "nearest_atoms_Å": ["Li 0.00 0.00 0.00", "Zn 1.61 -1.60 1.60", "Zn -1.60 1.60 1.60", "Zn -1.60 -1.61 -1.61", "Zn 1.61 1.60 -1.60", "Te -3.05 0.00 0.00", "Te 0.00 -3.05 0.00", "Te 3.05 0.00 0.00", "Te 0.00 3.05 0.00", "Te 0.00 0.00 3.05", "Te 0.00 0.00 -3.05"]}, "Bader_charges_and_volumes_in_r²SCAN": "Li +0.89 e and 3.9 Å³; the perfect host's Te -0.61 e and 40.1 Å³; the perfect host's Zn +0.61 e and 17.0 Å³", "elastic_dipole_eV": {"r²SCAN": [3.4, 3.4, 3.4, 0.0, 0.0, 0.0], "HSE06": [3.1, 3.1, 3.1, 0.0, 0.0, 0.0], "PBEsol": [3.4, 3.4, 3.4, 0.0, 0.0, 0.0]}, "relaxation_volume_Å3": {"r²SCAN": 11.0, "HSE06": 10.4, "PBEsol": 10.8}, "relaxation_volume_with_the_Fermi_level_at_the_conduction_band_Å3": {"r²SCAN": 27.2, "HSE06": 27.9, "PBEsol": 25.9}}, "saddle": {"charge": 1, "net_spin_μB": 0, "structure_in_r²SCAN": {"point_group_within_0.04_Å": "3m", "in_words": "One Li lies between the sites, with 3 Te at 2.60 Å and 3 Zn at 2.70 Å.", "nearest_atoms_Å": ["Li 0.00 0.00 0.00", "Te 0.86 -2.30 -0.86", "Te -2.30 0.86 -0.86", "Te 0.86 0.86 2.30", "Zn 2.48 -0.76 0.76", "Zn -0.76 2.48 0.76", "Zn -0.76 -0.76 -2.48"]}, "Bader_charges_and_volumes_in_r²SCAN": "Li +0.87 e and 3.7 Å³", "elastic_dipole_eV": {"r²SCAN": [5.1, 5.1, 5.1, 0.5, 0.5, -0.5], "HSE06": [4.8, 4.8, 4.8, 0.5, 0.5, -0.5], "PBEsol": [5.0, 5.0, 5.0, 0.5, 0.5, -0.5]}, "relaxation_volume_Å3": {"r²SCAN": 16.5, "HSE06": 16.2, "PBEsol": 15.9}, "relaxation_volume_with_the_Fermi_level_at_the_conduction_band_Å3": {"r²SCAN": 32.7, "HSE06": 33.7, "PBEsol": 31.0}}, "hop": {"largest_moves_between_its_ends": "Li by (-1.5, -1.5, 1.5) Å", "barrier_eV": {"r²SCAN": 0.35, "HSE06": 0.31, "PBEsol": 0.39}, "migration_dipole_eV": {"r²SCAN": [1.7, 1.7, 1.7, 0.5, 0.5, -0.5], "HSE06": [1.7, 1.7, 1.7, 0.5, 0.5, -0.5], "PBEsol": [1.6, 1.6, 1.6, 0.5, 0.5, -0.5]}, "migration_volume_Å3": {"r²SCAN": 5.5, "HSE06": 5.8, "PBEsol": 5.1}, "slopes_of_the_barrier": {"meV_per_%_of_biaxial_strain": {"(0 0 1), (0 1 0), (1 0 0)": {"r²SCAN": -16, "HSE06": -16, "PBEsol": -14}}, "meV_per_%_of_strain_under_uniaxial_stress": {"[1 1 0], [1 0 -1], [0 1 -1]": {"r²SCAN": -2, "HSE06": -3, "PBEsol": -1}, "[1 -1 0], [0 1 1], [1 0 1]": {"r²SCAN": -13, "HSE06": -13, "PBEsol": -12}}}, "classical_rates_with_an_assumed_prefactor_of_1e13_per_s": {"at_400_°C": {"log10_of_hops_per_s": {"r²SCAN": 10.4, "HSE06": 10.7, "PBEsol": 10.1}, "factor_at_1_GPa_of_pressure": {"r²SCAN": 0.55, "HSE06": 0.54, "PBEsol": 0.58}, "range_of_the_methods_in_decades": 0.6}}}, "agreement_of_the_methods": "Each of the defect's volumes and slopes has 3 methods. Of the 7 that aren't close to zero, they agree on every sign, and their range is a median 7% of the largest size.", "series_in_r²SCAN": {"hydrostatic_pressure": {"volume_change_%": [-1.5, 0.0, 1.5], "pressure_GPa": [0.77, 0.0, -0.72], "lowest_form": {"mean_distance_from_Li_to_its_4_nearest_Zn_Å": [2.766, 2.78, 2.794]}, "saddle": {"mean_distance_from_Li_to_its_3_nearest_Te_Å": [2.589, 2.599, 2.609]}, "barrier_eV": [0.373, 0.347, 0.322]}, "biaxial_strain_on_(0 0 1)_unless_another_is_named": {"strain_%": [-2.0, -1.0, 0.0, 1.0, 2.0], "stress_GPa": [-1.47, -0.71, 0.0, 0.66, 1.27], "volume_change_per_unit_strain": 0.91, "lowest_form": {"mean_distance_from_Li_to_its_4_nearest_Zn_Å": [2.763, 2.771, 2.78, 2.789, 2.797]}, "saddle": {"mean_distance_from_Li_to_its_3_nearest_Te_Å": [2.587, 2.593, 2.599, 2.605, 2.611]}, "barrier_eV": [0.38, 0.363, 0.347, 0.332, 0.318]}, "uniaxial_stress_along_[1 1 0]_unless_another_is_named": {"strain_%": [-1.0, 0.0, 1.0], "stress_GPa": [-0.69, 0.0, 0.66], "volume_change_per_unit_strain": 0.45, "lowest_form": {"mean_distance_from_Li_to_its_4_nearest_Zn_Å": [2.776, 2.78, 2.784]}, "saddle": {"direction": ["[1 1 0]", null, "[1 -1 0]"], "mean_distance_from_Li_to_its_3_nearest_Te_Å": [2.599, 2.599, 2.605]}, "barrier_eV": [0.349, 0.347, 0.335]}}, "run_times": ["r²SCAN relaxation and search for lower states of the perfect supercell, in the DFT code (256 atoms): 494 s on 32 vCPUs (AMD EPYC).", "r²SCAN relaxation and search for lower states, in the DFT code (257 atoms): 741 s on 32 vCPUs (AMD EPYC 9755).", "r²SCAN relaxations and searches for lower states under strain of the perfect supercell, in the DFT code, 4 runs (256 atoms): 1,006 to 2,135 s each on 32 vCPUs (AMD EPYC 9755).", "r²SCAN relaxations and searches for lower states under strain, in the DFT code (257 atoms): 4,162 s on 32 vCPUs (Intel Xeon 6975P-C).", "r²SCAN saddle search and search for lower states, in the DFT code (257 atoms): 2,492 s on 32 vCPUs (AMD EPYC 9755).", "r²SCAN saddle searches and searches for lower states under strain, in the DFT code (257 atoms): 5,475 s on 32 vCPUs (AMD EPYC 9755).", "HSE06 relaxation and search for lower states of the perfect supercell, in the DFT code (256 atoms): 110 s on one H100.", "HSE06 relaxation and search for lower states, in the DFT code (257 atoms): 115 s on one H100.", "HSE06 saddle search and search for lower states, in the DFT code (257 atoms): 131 s on one H100.", "PBEsol relaxation and search for lower states of the perfect supercell, in the DFT code (256 atoms): 418 s on 32 vCPUs (AMD EPYC 9755).", "PBEsol relaxation and search for lower states, in the DFT code (257 atoms): 516 s on 32 vCPUs (AMD EPYC 9755).", "PBEsol saddle search and search for lower states, in the DFT code (257 atoms): 569 s on 32 vCPUs (AMD EPYC 9755)."]}